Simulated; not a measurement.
{"formula": "Li6Ho(BO3)3", "space_group": "P2_1/c", "property": "point defect", "of": {"defect": "Zr on Ho's site"}, "method": {"name": "r²SCAN supercell at one k-point, searched from several starting structures in PBEsol, corrected for its size, and set against HSE06's band edges", "program": "VASP 6.6.1, with our DFT code for the band edges and the permittivity, and pydefect 0.10.1 for the correction"}, "notes": ["Charges from +1 to −3 were calculated, in a supercell of 228 atoms whose images lie 10.9 Å apart. There, at one mean-value k-point, away from Γ, VASP relaxed 20 defect structures with PBEsol, and then, with r²SCAN, the best at each charge that the defect held. A relaxation stops, often at its first step in the second functional, once it is predicted to gain under 4 meV more in the first or 8 meV in the second, and that gain is counted. One that runs out of steps may have up to 50 meV left. The size correction (after Kumagai and Oba) uses a static permittivity of 6.9 to 9.0 by axis.", "Each charge's spin was chosen at a k-point that splits degenerate levels, and in PBEsol unless another came close there, so a higher one may be the true one. Only the nearest neighbours are listed, so longer bonds may be left out.", "The remaining notes are on the crystal's structure and ground state.", "Ho is calculated as trivalent, with its 4f electrons held in the core, so their moment and levels are left out. Its PAW file is pslibrary's, regenerated with an added f projector that was set by agreement with VASP.", "The gap in r²SCAN is usually too narrow, but the 4f levels that are left out, above all Pr's and Tb's, can really lie inside a wide gap, and make the real one narrower still."], "caution": "Some of these results are doubtful; see the notes after them.", "structure": {"cell": {"a": 7.144, "b": 16.285, "c": 6.611, "beta": 105.28}, "sites": [["Li", "4e", 0.0459, 0.03, 0.1705], ["Li", "4e", 0.0609, 0.7049, 0.0457], ["Li", "4e", 0.1936, 0.5347, 0.0557], ["Li", "4e", 0.2154, 0.2058, 0.8657], ["Li", "4e", 0.3643, 0.0531, 0.9166], ["Li", "4e", 0.4291, 0.0037, 0.3236], ["Ho", "4e", 0.4194, 0.6903, 0.8475], ["B", "4e", 0.0599, 0.6155, 0.6892], ["B", "4e", 0.2147, 0.1213, 0.5001], ["B", "4e", 0.4145, 0.6354, 0.3381], ["O", "4e", 0.0363, 0.0884, 0.4141], ["O", "4e", 0.0782, 0.6987, 0.7292], ["O", "4e", 0.1076, 0.0788, 0.9241], ["O", "4e", 0.2237, 0.5685, 0.7711], ["O", "4e", 0.2409, 0.2032, 0.5581], ["O", "4e", 0.3526, 0.6854, 0.1648], ["O", "4e", 0.3818, 0.0744, 0.5401], ["O", "4e", 0.4104, 0.5525, 0.3238], ["O", "4e", 0.491, 0.674, 0.5289]], "relaxed_in": "r²SCAN", "starting_structure": "a measured one from the Crystallography Open Database"}, "values": {"stable_charges": null, "transition_levels": null, "formation_energy_with_fermi_level_at_valence_band_top_eV": null, "formation_energy_with_fermi_level_in_mid_gap_eV": null}, "ground_state": {"method": "r²SCAN", "program": "our DFT code", "energy_above_hull_meV_per_atom": 2, "magnetic_order_without_4f_moments": "none"}, "notes_on_the_results": {"notes": ["The band edges are HSE06's, by our DFT code, 6.6 eV apart. Aligned by the mean electrostatic potential, HSE06's valence-band top lies 0.84 eV below r²SCAN's, and its conduction-band bottom 0.33 eV above r²SCAN's, whose gap is 5.42 eV with the supercell's settings. The 4f electrons of Ho are held in the core, so any band edge, level or trapping that they would bring is left out. Unless it is said below, a deep level stays put while those edges move, so its depth changes by that edge's shift.", "The defect's levels aren't settled, since at a charge of −3 a run didn't finish or didn't settle.", "The study goes on without counting those runs of the defect, so none of the numbers below is settled. As the Fermi level rises through the gap, the defect's charge goes from +1 to 0, then −1, then −2. (+1/0) lies 4.96 eV above the valence-band top and 1.63 eV below the conduction-band bottom. (0/−1) lies 5.98 eV above the valence-band top and 0.61 eV below the conduction-band bottom. (−1/−2) lies 6.16 eV above the valence-band top and 0.43 eV below the conduction-band bottom. A missing state could only deepen the donor level.", "At a charge of +1, it has 8 O at 2.15 to 2.39 Å, where Ho had 8 O at 2.27 to 2.50 Å. At a charge of 0, with one unpaired electron and 93% of the atoms' spin on one Zr, it has 8 O at 2.27 to 2.48 Å and 2 B at 2.75 Å, where Ho had 8 O at 2.27 to 2.50 Å and 2 B at 2.78 Å. At a charge of −1, it has 7 O at 2.11 to 2.54 Å, where Ho had 8 O at 2.27 to 2.50 Å (of which 1 O is now 3.21 Å away), and lies 0.5 Å off the site, and one Li atom has moved 1.1 Å towards the defect's site. At a charge of −2, with one unpaired electron and 84% of the atoms' spin on one Zr, it has 7 O at 2.21 to 2.68 Å and 2 B at 2.61 to 2.66 Å, where Ho had 8 O at 2.27 to 2.50 Å and 1 B at 2.79 Å (of which 1 O is now 3.27 Å away), and lies 0.6 Å off the site, and one Li atom has moved 1.2 Å towards the defect's site.", "Formation energy, not settled: 0.05 eV with the Fermi level in mid-gap (−3.24 eV at the valence-band top and 0.68 eV at the conduction-band bottom), under the conditions of growth that favour the defect most, with chemical potentials, counted from the elements at 0 K, of −2.49 eV for Zr and −3.61 eV for Ho, in equilibrium with solid HoBO₃ from the Materials Project, solid Li₃BO₃ from the Materials Project, solid ZrB₂ from the Materials Project, solid ZrO₂ from the Materials Project and solid LiBO₂ from the Materials Project. Where the energy is below zero, the defect would form until it had moved the Fermi level. These energies put the crystal 2 meV per atom above its competing phases of other formulas, which is within the functional's error, so it is taken as level with them, which narrows the chemical potentials' range or fixes them.", "At a charge of 0 the defect can capture a hole from the valence-band top, which frees 4.96 eV. Its luminescence isn't settled, since its levels aren't, so these numbers are only for information. The atoms then move, by 2.1 amu^½ Å in mass-weighted distance, and give 1.24 eV to phonons, so the emission peaks at 3.72 eV. Of that relaxation, 0.37 eV is the correction for the cell's size, mostly for the ions' polarisation beyond it. The motion and its forces are only those within the cell. By the forces that set off that motion, the phonons' mean energy is 86 meV, and so the Huang–Rhys factor is 14. That makes the band 0.77 eV wide at half its height in the cold, and 0.80 eV at 300 K. The two states' parabolas cross 2.8 eV up, which is the classical barrier to capture without light. Any error in HSE06's gap passes into these energies.", "At a charge of −3 at least one starting structure didn't settle, or rearranged the whole cell, and is left out. Where Zr has a partly filled d or f shell, its levels are less sure, since r²SCAN misplaces such a shell."], "on_the_method": {"known_error": "Twenty donors' levels were 0.15 eV from measured ones on average, but the seven deeper than 0.1 eV were 0.4 off and the worst 1.4; formation energies were 0.5 eV off for Schottky and Frenkel pairs, nearly all in halides, and a like calculation of neutral oxygen vacancies was 0.8 eV off."}}, "run_times": {"this_property": ["Our DFT code, r²SCAN single point (76 atoms, 16 k-points): 13 s on 16 vCPUs (AMD EPYC).", "Our DFT code, HSE06 single point (76 atoms, 10 k-points): 3.0 min on 32 vCPUs (AMD EPYC).", "Our DFT code, r²SCAN single point with band energies (76 atoms, 24 k-points, bands at 4 k-points): 19 s on 16 vCPUs (AMD EPYC).", "Our DFT code, r²SCAN DFPT Γ-point phonons, permittivity and Born charges with their ground state (76 atoms, 16 k-points): 1.8 h on 16 vCPUs (AMD EPYC).", "pydefect, finite-size charge corrections, 23 runs: 3 to 6 s each on 4 vCPUs, summing to 86 s.", "Its runs, timed or not, include those on the perfect crystal, and any on an element, but not those behind its hull of competing phases."]}}